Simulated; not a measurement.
{"formula": "Rb2KNiF6", "space_group": "I4/mmm", "property": "electric field gradients and quadrupole couplings", "method": {"name": "r²SCAN+U (U = 2.4 eV on Ni)", "program": "our DFT code", "known_error": "In our tests on 74 crystals, none a known magnet or with a U, 83 quadrupole couplings lay typically 10% from the measured ones, but small ones can be far off, and in four salts with nearly degenerate d orbitals Fe's Mössbauer splittings were mostly 1.6 to 3 times too large."}, "notes": ["The gradients are for atoms at rest. Vzz is the tensor's principal value of largest size. A coupling is the size of eQVzz/h, for the isotope's tabulated quadrupole moment Q (Stone, IAEA, INDC(NDS)-0833, 2021). A site's number counts its element's sites in the structure's order.", "The gradient at Ni is less sure than the known error says. In our repeats of gradients over 0.3 × 10²¹ V/m² that passed our other checks, our DFT code's and VASP's sizes differed by over a quarter at 17 of 48 sites of Ni and 12 of 44 of Ir, against 4% of all others.", "The gradients are those of the magnetic state, whose order, uneven filling of the orbitals or slight distortion can give a site a gradient or an asymmetry that the structure's symmetry forbids. Where it makes a site's atoms differ, the largest is given. An NQR line leaves out the hyperfine field of that order, which would split it.", "The remaining notes are on the crystal's structure and ground state.", "In our tests on five chlorides and bromides, the gap in r²SCAN with a U was up to 1.5 eV too narrow. We have tested no fluoride, whose gap may be several eV too narrow.", "r²SCAN+U can choose the wrong magnetic order, or give one to a crystal that really has none.", "With a U, an order of the d orbitals can distort a crystal far more than it really does."], "caution": "The crystal's structure or ground state is in some doubt; see the notes after the results.", "structure": {"cell": {"a": 6.234, "c": 8.538}, "sites": [["Rb", "4d", 0, 0.5, 0.25], ["K", "2a", 0, 0, 0], ["Ni", "2b", 0, 0, 0.5], ["F", "4e", 0, 0, 0.2912], ["F", "8h", 0.2823, 0.2823, 0]], "relaxed_in": "r²SCAN+U (U = 2.4 eV on Ni)", "starting_structure": "a calculated one from the Materials Project"}, "values": {"sites": {"Rb": {"Vzz_1e21_V_per_m2": -0.89, "asymmetry": 0.0, "isotope": "87Rb", "quadrupole_coupling_size_MHz": 2.86, "highest_NQR_line_MHz": 1.43}, "K": {"Vzz_1e21_V_per_m2": 1.06, "asymmetry": 0.0, "Vzz_axis": "along c (towards a neighbouring F)", "isotope": "39K", "quadrupole_coupling_size_MHz": 1.54, "highest_NQR_line_MHz": 0.772}, "Ni": {"Vzz_1e21_V_per_m2": 15.9, "asymmetry": 0.0, "isotope": "61Ni", "quadrupole_coupling_size_MHz": 62.4, "highest_NQR_line_MHz": 31.2}, "F1": {"Vzz_1e21_V_per_m2": 16.8, "asymmetry": 0.0}, "F2": {"Vzz_1e21_V_per_m2": 9.72, "asymmetry": 0.0}}}, "ground_state": {"method": "r²SCAN+U", "program": "our DFT code", "energy_above_hull_meV_per_atom": 0, "magnetic_order": "ferromagnetic", "kind_of_order_is_decided_in_this_method": false}, "notes_on_the_results": {"notes": ["The remaining notes are on the crystal's structure and ground state.", "The crystal's relaxation began in space group Fm-3m with 10 atoms in the primitive cell, and didn't keep that symmetry.", "The magnetic order is undecided, since the lowest states are too close to rank with confidence.", "The electrons with a U may settle in several states, and this is the lowest that a search found in this cell."]}, "run_times": {"this_property": ["Our DFT code, r²SCAN+U single point with electric field gradients (10 atoms, 6×6×6 k-mesh, spin-polarised): 27 s on 4 vCPUs (AMD EPYC)."]}}